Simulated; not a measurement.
{"formula": "Sr3RhTi2O9", "space_group": "P-3m1", "property": "surface energy and work function", "of": {"face": "(1 0 -1 0)", "termination": "half a plane of O, with SrTiO at 0.79 Å, 2 O at 1.59 Å and SrRhO at 2.39 Å beneath it as cut"}, "method": {"name": "r²SCAN on a slab", "program": "dft", "known_error": "In our r²SCAN tests on four faces of Fe and Ni, work functions were 0.25 to 1.0 eV too low, and Fe's mean surface energy matched measurement; other magnets' are untested."}, "notes": ["The slab was started in the crystal's magnetic order, and no other was tried at the face.", "The surface stress is rough: in our test on one face of a metal, it went from 0.8 to 1.9 N/m with the mesh and the thickness.", "The moments are sizes, for each element's outermost atoms, however deep those lie. Each is within a sphere whose radius is about 0.4 of its atom's shortest bond, so a change in that bond at the face changes the value by that alone.", "The cut leaves half of one plane on each side, and a face that ends in a whole plane can have very different values.", "The cut breaks 26.7 Sr–O (2.76 to 2.77 Å) and 10.7 Ti–O (1.94 to 1.95 Å) bonds per nm², for the two new faces together.", "The slab is bare and stoichiometric. A learned potential (PET-OMat) chose its cut and starting positions, from which r²SCAN relaxed it. A reconstruction may have been missed, and no other thickness was tried.", "The remaining notes are on the crystal's structure and ground state.", "Without a U, r²SCAN can turn an insulating oxide or halide with moments into a metal.", "r²SCAN can give a metal moments that are too large, or that the real one lacks, and can choose the wrong order."], "caution": "Some of these results are doubtful; see the notes after them.", "values": {"surface_energy_J_per_m2": 1.22, "work_function_eV": 5.73, "tensile_surface_stress_averaged_over_directions_N_per_m": 0.5, "outer_atoms_move_out_from_slab_middle_A": {"O": 0.32}, "moment_within_spheres_of_topmost_atoms_μB": {"Rh": 0.57}, "their_moment_within_spheres_in_the_crystal_μB": {"Rh": 0.49}}, "structure": {"cell": {"a": 5.525, "c": 6.774}, "sites": [["Sr", "1a", 0, 0, 0], ["Sr", "2d", "1/3", "2/3", 0.3341], ["Rh", "1b", 0, 0, 0.5], ["Ti", "2d", "1/3", "2/3", 0.8336], ["O", "3e", 0.5, 0, 0], ["O", "6i", 0.1678, 0.8322, 0.6684]], "relaxed_in": "r²SCAN", "starting_structure": "a calculated one from the Alexandria database", "slab": {"atoms": 45, "thickness_A": 14.4, "surface_cell": {"a": 5.52, "b": 6.77, "gamma": 90.0}}}, "ground_state": {"method": "r²SCAN", "program": "dft", "energy_above_hull_meV_per_atom": 0, "magnetic_order": "ferromagnetic"}, "notes_on_the_results": {"notes": ["Relaxing moves O atoms by up to 1.3 Å, so the values are of a face that has rearranged, and may no longer end as it was cut.", "The remaining notes are on the crystal's structure and ground state.", "The Rh ions lie on a symmetry axis and, by a rough count from the net moment, may have their d level partly filled. Uniform strains that split it led to no clearly lower state, but no run started from a Jahn–Teller distortion that alternates from ion to ion. So r²SCAN could have missed a gap that needs such a distortion, or an order of the orbitals or charges.", "The ground state's Fermi level lies about 0.2 eV below a gap of about 1.8 eV, with 1 hole between them for every 15 atoms.", "The ground state leaves out spin–orbit coupling, which is strong on Rh, and can change or remove the moments, and with them the order and any gap."]}, "run_times": {"this_property": ["The learned potential PET-OMat, first guess at the structure, which DFT may not use (15 atoms): 10 s on 4 vCPUs (AMD EPYC).", "The learned potential PET-OMat, screening and relaxations of candidate slabs, 3 runs (at most 96 atoms): from 38 s (1 face) to 6.4 min (13 faces) on 16 vCPUs, summing to 9.3 min.", "r²SCAN relaxation in a fixed cell, 3 runs (spin-polarised, cell with vacuum): from 4.0 min (45 atoms, 49 k-points, 8 steps) to 5.2 min (45 atoms, 42 k-points, 6 steps) on 16 vCPUs (Intel Xeon), summing to 14 min.", "r²SCAN single point, 6 runs (spin-polarised): from 63 s (30 atoms, 600 k-points) to 5.6 min (45 atoms, 100 k-points, cell with vacuum) on 16 vCPUs, summing to 21 min.", "Together these used 12 vCPU-hours.", "These runs were for 3 cuts of its faces together."]}}